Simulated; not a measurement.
{"formula": "Sm3CuSiS7", "space_group": "P6_3", "property": "effective masses", "method": {"name": "r²SCAN without spin–orbit coupling or phonons, as the bare bands' conductivity masses, averaged over each edge's carriers at 300 K", "program": "Our DFT code and BoltzTraP2 26.3.1", "known_error": "We have no test with 4f electrons in the core, and in our tests against HSE06 with spin–orbit coupling, r²SCAN's mean masses were 8% off for the electrons of 12 semiconductors and 13% off for the holes of nine, which were mostly too light."}, "notes": ["A carrier's mass is the harmonic mean over directions.", "The distance to the next band is the least at one k-point, among the states within 0.1 eV of the edge.", "Real 4f levels, which are left out, can lie within the gap, and then take the place of a band edge.", "Coordinates of k are in the reciprocal axes of the conventional cell.", "The remaining notes are on the crystal's structure and ground state.", "Sm is calculated as trivalent, with its 4f electrons held in the core, so their moment and levels are left out. Its PAW file is pslibrary's, regenerated with an added f projector that was set by agreement with VASP.", "Sm's empty 4f level may really lie below the conduction band, and narrow the gap.", "r²SCAN puts Cu's and Ag's filled d levels too high, so such a compound's gap is typically 0.6 to 1.1 eV too narrow, and can close."], "structure": {"cell": {"a": 10.063, "c": 5.738}, "sites": [["Sm", "6c", 0.1257, 0.357, 0], ["Cu", "2a", 0, 0, 0.47], ["Si", "2b", "1/3", "2/3", 0.5881], ["S", "2b", "1/3", "2/3", 0.2222], ["S", "6c", 0.0892, 0.253, 0.4813], ["S", "6c", 0.1106, 0.5866, 0.7327]], "relaxed_in": "r²SCAN", "starting_structure": "a calculated one from the Materials Project"}, "values": {"electron_mass_mₑ": 0.83, "electron_masses_by_direction_mₑ": {"in the ab plane": 0.98, "along c": 0.64}, "electron_density_of_states_mass_mₑ": 1.3, "effective_density_of_conduction_states_at_300_K_per_cm3": 3.5e+19, "conduction_bottom_at": "K", "distance_to_the_next_conduction_band_eV": 0.56, "hole_mass_mₑ": 1.7, "hole_masses_by_direction_mₑ": {"in the ab plane": 1.3, "along c": 5.2}, "hole_density_of_states_mass_mₑ": 2.8, "effective_density_of_valence_states_at_300_K_per_cm3": 1.2e+20, "valence_top_at": "near k = (0, 0, 0.29)", "distance_to_the_next_valence_band_eV": 0.0}, "ground_state": {"method": "r²SCAN", "program": "our DFT code", "energy_above_hull_meV_per_atom": 0, "magnetic_order_without_4f_moments": "none"}, "run_times": {"this_property": ["Our DFT code, r²SCAN single point with band energies, 5 runs (24 atoms, 36 k-points): from 14 s (bands at 16 k-points) to 80 s (bands at 320 k-points) on 16 vCPUs (AMD EPYC), summing to 4.4 min.", "Our DFT code, r²SCAN single point with band energies (24 atoms, 36 k-points, bands at 6 k-points): 30 s on 4 vCPUs (AMD EPYC).", "BoltzTraP2, band interpolation and Boltzmann transport (24 atoms, 6 bands, 283 irreducible k-points): 8 s on 4 vCPUs (Intel Xeon).", "Together these used 73 vCPU-minutes."]}}